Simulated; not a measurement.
{"title": "Selective deposition: the packing of a layer of SiMe₂(tBu)(NMe₂) [(tert-butyl)(dimethylamino)dimethylsilane] on bare W(110)", "series": [{"series": "Selective deposition: a layer of SiMe₂(tBu)(NMe₂) [(tert-butyl)(dimethylamino)dimethylsilane] on each surface", "what_changes": "the surface"}, {"series": "Selective deposition: a layer of each inhibitor on bare W(110)", "what_changes": "the inhibitor"}], "layer": "a layer of SiC₈H₂₀N from SiMe₂(tBu)(NMe₂), held by C–W and N–W bonds", "equation": "SiMe₂(tBu)(NMe₂) → SiC₈H₂₀N* + ½ H₂", "notation": "A star marks what is bound to the surface.", "method": {"slab": "The slab was cut from the bulk crystal, with 4 atomic layers. The lowest 2 are held at the bulk's places. Its pattern was then repeated in a wider cell. For this record DFT relaxed all but the 42 held atoms of the slab's 84 (W₈₄), in a periodic cell of 12.94 by 12.94 Å at 118° (1.48 nm²) that is 25 Å high.", "dft": "Plane-wave PAW DFT, with a cutoff of 510 eV (around which the plane waves fade out), a 2×2 mesh of k-points shifted from Γ by 0.5 and 0.5 of a step, Gaussian smearing of 0.2 eV and a dipole correction. Each gas is one molecule in a box, at the same cutoff. Structures were converged on r²SCAN+rVV10's own forces, nearly always to 0.04 eV/Å, and to 0.1 unless a doubt says otherwise, by our optimiser, in which a learned potential only chooses the next point. Each energy is then a single point with a search for lower electronic states, magnetic ones included. The values in optB88-vdW, rev-vdW-DF2 and RPBE are such single points on r²SCAN+rVV10's structures, and not those methods' own minima or saddles. RPBE has no dispersion term, so can put a state that dispersion binds, as it does a large adsorbed molecule, far too high.", "form": "Its form is the product of a first reaction on the clean face: scission of one of its C–H bonds. Our rule on r²SCAN+rVV10's rates picked it as the likeliest to last, of the forms that were calculated. The hydrogen that it leaves on the face is taken to go as H₂, with no barrier calculated. The fragment may well go on to lose more, which this layer leaves out.", "search": "Molecules were added one at a time, from 405 starts in all, which the potential PET-MAD (PET-MAD-S 1.6, learned from r²SCAN without spin), with D3(BJ) added, relaxed and ranked. The molecules could change their sites, and evenly spaced starts were tried too. The best were also annealed from 450 K with a second learned potential. At each listed coverage DFT took a few steps from the best few of each search, and relaxed the lowest. A lower packing may exist."}, "known_errors": ["This method's transition states missed our check against measurements: r²SCAN+rVV10 put 18 of 19, mostly of small molecules on silicon and metals, lower against the gas than experiments do, and was off by 0.38 eV on average (76% of their mean size, or 3.7 decades in a rate at 250 °C), and rev-vdW-DF2 by 0.30 eV (59%). A second check judged r²SCAN+rVV10's mean errors by pass marks that we fixed beforehand. Its measurements are mostly of small molecules, and its desorptions mostly of weakly bound ones, near 200 K. The 55 free-energy barriers to desorption from metals were 22% off, mostly too high, which passes, but is no better than guessing one value for all (rev-vdW-DF2 was 30% off, mostly too low, and misses). Without Au and Ag r²SCAN+rVV10's error is 32%, which would miss. The 31 on bare oxides and graphite were 18% off, which passes (rev-vdW-DF2 was 29% off, and misses). The 20 prefactors of desorption were 1.5 decades off, mostly too high, which only just passes, but is no better than guessing one value for all. The 16 free-energy barriers to a first reaction on metals were 26% off, mostly too low, which misses (rev-vdW-DF2 was 26% off, mostly too low, and misses). The 14 free-energy barriers to a layer's decomposition on metals were 51% off, mostly too high, which misses, and is no better than guessing one value for all (rev-vdW-DF2 was 50% off, and misses). The worst was four times too high, in a perfect layer that left its fragments no free site, and 3 more layers gave no value. The 10 chances that a precursor reacts at a collision were 4.2 decades off, too high in 8, which misses, and is no better than guessing one value for all (rev-vdW-DF2 was 4.0 decades off, too high in 8, and misses). About half of those references are our estimates from the dose that saturates a face, whereas the calculation is for its best site. The 12 chances that H₂ or CH₄ reacts at a collision with a metal were 1.6 decades off, too high in 12, which passes (rev-vdW-DF2 was 1.0 decades off, too high in 10, and passes). The 43 full layers' densities were 27% off, which misses. On metals the outcome was right for 42 of 43 molecules that react on heating, and 18 of 27 that leave whole, which misses. Another 5 of its slowest cases hadn't ended. No rate was checked for a precursor of Mo, Ru or Hf, on a native oxide, or for any precursor on a layer.", "Of 30 random early layers that were searched again, twice as hard and from another seed, 28 (nine on conductors) were compared in r²SCAN+rVV10, as the other two had since been given another form. The full layer's count changed in 10 (36%), by one molecule in seven and by two in three, so its density is rough. At the same coverage the mean energy of adding moved by 0.05 eV on average (4% of its mean size), either way. The first molecule's moved by over 0.1 eV in five, and by 0.69 eV (32%) at most.", "Every molecule takes one form, that of the first on the clean face, and counts only if it lies about as close to the face as that. Later reactions, such as further bonds to the face or cross-links, are left out, as are the barriers to adding each molecule. The cell holds a whole number of molecules, so the density comes in steps of 0.67 per nm². A real layer has disorder and gaps that so small a cell can't show.", "Energies are electronic ones, extrapolated to no smearing, with no zero-point, thermal or entropy terms and no spin–orbit coupling. They hold for this slab and coverage, and the slab's size wasn't varied for this case.", "These are calculated steps on ideal slabs, and no forecast of whether or where a film grows, even where the methods agree. A rule that we built on such steps called 22 of 50 published cases of selective deposition rightly (44%), where always saying “no selectivity” gets 25."], "doubts": ["Some of these results are doubtful; see the notes after them."], "coverages": {"about": "An energy of adding is the equation's, for each molecule that was added since the row before, and is negative where that is favourable. Heights are those of each molecule's top atom above the clean face's four highest heavy atoms. The hidden share and the widest opening (a circle's diameter) are of the molecules' van der Waals spheres, seen from straight above. The spacing is the mean distance to the nearest molecule's foot. Charges are Bader's, for each molecule's largest fragment. All but the energies are r²SCAN+rVV10's.", "in_order": [{"molecules": 0, "per_nm2": 0.0, "dipole_e_Å": 0.07, "work_function_eV": 4.96}, {"molecules": 1, "per_nm2": 0.7, "energy_of_adding_eV": {"r²SCAN+rVV10": -1.59, "rev-vdW-DF2": -1.33, "optB88-vdW": -1.3, "RPBE": 0.61}, "bonds_to_the_face": {"Si–W": {"for_each_molecule": 1.0, "mean_Å": 3.16}, "C–W": {"for_each_molecule": 3.0, "mean_Å": 2.36}, "N–W": {"for_each_molecule": 1.0, "mean_Å": 2.4}}, "heights_Å": [6.8], "spacing_Å": 12.9, "hidden_share": 0.33, "widest_opening_Å": 7.2, "charge_e": -0.61, "dipole_e_Å": 1.03, "work_function_eV": 3.79}, {"molecules": 2, "per_nm2": 1.3, "bonds_to_the_face": {"C–W": {"for_each_molecule": 2.0, "mean_Å": 2.35}, "N–W": {"for_each_molecule": 1.0, "mean_Å": 2.42}}, "heights_Å": [6.9, 6.9], "spacing_Å": 6.9, "hidden_share": 0.63, "widest_opening_Å": 5.1, "charge_e": -0.62, "dipole_e_Å": 1.47, "work_function_eV": 3.26}, {"molecules": 3, "per_nm2": 2.0, "is": "the full layer", "bonds_to_the_face": {"C–W": {"for_each_molecule": 2.3, "mean_Å": 2.38}, "N–W": {"for_each_molecule": 0.7, "mean_Å": 2.4}}, "heights_Å": [6.9, 6.9, 7.0], "spacing_Å": 6.2, "hidden_share": 0.94, "widest_opening_Å": 1.2, "charge_e": -0.66, "dipole_e_Å": 1.62, "work_function_eV": 3.08}, {"molecules": 4, "per_nm2": 2.7, "is": "one more than the full layer", "bonds_to_the_face": {"C–W": {"for_each_molecule": 2.0, "mean_Å": 2.44}, "N–W": {"for_each_molecule": 0.8, "mean_Å": 2.42}}, "heights_Å": [6.9, 6.9, 6.9, 7.7], "spacing_Å": 5.6, "hidden_share": 1.0, "widest_opening_Å": 0.3, "charge_e": -0.65, "dipole_e_Å": 1.78, "work_function_eV": 2.89}]}, "full_layer": {"criterion": "By our own criterion the layer is full once further molecules would each gain over 0.9 eV less than the first, on average. That is, roughly and within bounds of our own, how much more weakly a molecule could bind and still be taken up and stay at 200 °C.", "molecules": 3, "per_nm2": 2.0, "count_by_each_method_among_the_listed_coverages": {"r²SCAN+rVV10": 3, "rev-vdW-DF2": 3, "optB88-vdW": 3, "RPBE": 3}}, "values": [{"quantity": "the energy of adding the first molecule", "eV": {"r²SCAN+rVV10": -1.59, "rev-vdW-DF2": -1.33, "optB88-vdW": -1.3, "RPBE": 0.61}, "agreement": "The slab's 3 methods with dispersion agree on the sign, and span 0.29 eV, or 18% of r²SCAN+rVV10's value. RPBE, without dispersion, has the opposite sign to r²SCAN+rVV10."}, {"quantity": "the mean energy of adding a molecule, up to the full layer", "eV": {"r²SCAN+rVV10": -1.4, "rev-vdW-DF2": -1.16, "optB88-vdW": -1.26, "RPBE": 1.06}, "agreement": "The slab's 3 methods with dispersion agree on the sign, and span 0.24 eV, or 17% of r²SCAN+rVV10's value. RPBE, without dispersion, has the opposite sign to r²SCAN+rVV10."}], "notes": ["On a 3×3 mesh of k-points, r²SCAN+rVV10 moves the first molecule's energy by -0.09 eV (5%).", "On a 3×3 mesh of k-points, r²SCAN+rVV10 moves the full layer's mean energy by -0.03 eV (2%).", "optB88-vdW's values are less sure, since the program warned of the cell with 1 molecule, the cell with 2 molecules, the cell with 3 molecules, the cell with 4 molecules and the layer with a hole (density in vacuum).", "rev-vdW-DF2's values are less sure, since the program warned of the cell with 1 molecule, the cell with 2 molecules, the cell with 3 molecules, the cell with 4 molecules and the layer with a hole (density in vacuum).", "RPBE's values are less sure, since the program warned of the cell with 1 molecule, the cell with 2 molecules, the cell with 3 molecules, the cell with 4 molecules and the layer with a hole (density in vacuum)."], "structure": {"about": "The full layer as r²SCAN+rVV10 relaxed it, in Å, without the hydrogens on carbon. The vacuum lies along +z.", "cell_in_the_plane": [[12.94, 0.0], [-5.99, 11.47]], "molecules": ["Si -1.54 3.67 15.80; C -0.13 4.03 14.63; C -1.96 1.87 16.08; C -2.21 4.31 18.57; C -1.07 4.36 17.54; C -0.50 5.79 17.51; C 0.05 3.43 18.04; C -4.26 3.91 15.64; N -3.01 4.51 15.12; C -3.03 5.94 15.49", "Si -2.21 11.72 15.75; C -3.60 11.26 14.60; C -1.75 13.52 15.93; C -3.80 12.21 17.94; C -2.72 11.19 17.54; C -1.60 11.25 18.57; C -3.38 9.81 17.59; C 0.51 11.43 15.68; N -0.74 10.82 15.14; C -0.75 9.41 15.58", "Si 4.19 7.34 16.06; C 3.87 6.41 14.42; C 2.65 8.33 16.42; C 3.16 5.19 17.55; C 4.43 6.03 17.44; C 4.65 6.77 18.77; C 5.63 5.11 17.20; C 5.47 9.85 16.34; N 5.53 8.43 16.09; C 6.88 7.95 15.95"], "atoms_of_the_face_that_they_are_bonded_to": "W 2.16 6.54 12.67; W -0.74 10.92 12.74; W 4.80 4.92 12.67; W 4.63 7.66 12.71; W 10.00 4.36 12.72; W -0.23 2.76 12.73; W -0.33 5.45 12.66; W -3.32 9.83 12.65; W 2.53 1.06 12.70"}, "notes_on_the_results": {"doubts": ["The program warned of the cell with 2 molecules (density in vacuum).", "The program warned of the cell with 3 molecules (density in vacuum).", "The program warned of the cell with 4 molecules (density in vacuum).", "The program warned of the layer with a hole (density in vacuum)."]}, "run_times": ["search for a layer's packing with the learned potential PET-MAD and D3(BJ), 4 runs (114 to 204 atoms): 285 to 910 s each on 32 vCPUs (AMD EPYC).", "r²SCAN+rVV10 relaxation, with the learned potential PET-MAD choosing the steps, 3 runs (84 to 144 atoms): 91 to 528 s each on 16 vCPUs (AMD EPYC, Intel Xeon).", "r²SCAN+rVV10 single point, with a search for lower electronic states, 9 runs (84 to 204 atoms): 784 to 4,687 s each on 16 vCPUs (AMD EPYC, Intel Xeon).", "anneals by molecular dynamics, and relaxations with a learned potential, and not DFT, 4 runs (114 to 204 atoms): 76 to 188 s each on one shared H100.", "r²SCAN+rVV10 start of a relaxation, with the learned potential PET-MAD choosing the steps, 20 runs (114 to 204 atoms): 212 to 798 s each on 16 vCPUs (AMD EPYC, Intel Xeon).", "r²SCAN+rVV10 relaxation of a molecule in the DFT code, with the learned potential PET-MAD choosing the steps, 2 runs (2 to 31 atoms): 13 to 55 s each on 8 vCPUs (AMD EPYC).", "r²SCAN+rVV10 single point of a molecule in the DFT code, with a search for lower electronic states, 2 runs (2 to 31 atoms): 14 to 62 s each on 8 vCPUs (AMD EPYC).", "search for a layer's weakest molecule with the learned potential PET-MAD and D3(BJ) (174 atoms): 43 s on 16 vCPUs (AMD EPYC).", "rev-vdW-DF2 single point, with a search for lower electronic states, 6 runs (84 to 204 atoms): 443 to 1,427 s each on 16 vCPUs (AMD EPYC, Intel Xeon).", "optB88-vdW single point, with a search for lower electronic states, 6 runs (84 to 204 atoms): 441 to 1,254 s each on 16 vCPUs (Intel Xeon).", "RPBE single point, with a search for lower electronic states, 6 runs (84 to 204 atoms): 415 to 1,968 s each on 16 vCPUs (AMD EPYC, Intel Xeon).", "rev-vdW-DF2 single point of a molecule in the DFT code, with a search for lower electronic states, 2 runs (2 to 31 atoms): 14 to 37 s each on 8 vCPUs (AMD EPYC).", "optB88-vdW single point of a molecule in the DFT code, with a search for lower electronic states, 2 runs (2 to 31 atoms): 14 to 38 s each on 8 vCPUs (AMD EPYC).", "RPBE single point of a molecule in the DFT code, with a search for lower electronic states, 2 runs (2 to 31 atoms): 7 to 22 s each on 8 vCPUs (AMD EPYC).", "r²SCAN+rVV10 single point, with a search for lower electronic states (174 atoms): 816 s on 32 vCPUs (Intel Xeon)."]}